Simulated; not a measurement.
{"formula": "CrCo3Ni", "space_group": "P-1", "property": "electric field gradients and quadrupole couplings", "method": {"name": "r²SCAN", "program": "our DFT code", "known_error": "In our tests on 74 crystals, none a known magnet or with a U, 83 quadrupole couplings lay typically 10% from the measured ones, but small ones can be far off, and in four salts with nearly degenerate d orbitals Fe's Mössbauer splittings were mostly 1.6 to 3 times too large."}, "notes": ["The gradients are for atoms at rest. Vzz is the tensor's principal value of largest size. A coupling is the size of eQVzz/h, for the isotope's tabulated quadrupole moment Q (Stone, IAEA, INDC(NDS)-0833, 2021). A site's number counts its element's sites in the structure's order.", "The gradient at Ni is less sure than the known error says. In our repeats of gradients over 0.3 × 10²¹ V/m² that passed our other checks, our DFT code's and VASP's sizes differed by over a quarter at 17 of 48 sites of Ni and 12 of 44 of Ir, against 4% of all others.", "The gradients are those of the magnetic state, whose order, uneven filling of the orbitals or slight distortion can give a site a gradient or an asymmetry that the structure's symmetry forbids. Where it makes a site's atoms differ, the largest is given. An NQR line leaves out the hyperfine field of that order, which would split it.", "The remaining notes are on the crystal's structure and ground state.", "r²SCAN puts the magnetic metals Cr, Fe and Co too low in energy beside many of their compounds, so one that has been made can seem unstable, most of all where that element is among its competing phases.", "r²SCAN can give a metal moments that are too large, or that the real one lacks, and can choose the wrong order."], "caution": "Some of these results are doubtful; see the notes after them.", "values": {"sites": {"Cr": {"Vzz_1e21_V_per_m2": 0.9, "asymmetry": 0.33, "isotope": "53Cr", "quadrupole_coupling_size_MHz": 3.28, "highest_NQR_line_MHz": 1.67}, "Co1": {"Vzz_1e21_V_per_m2": 1.28, "asymmetry": 0.76, "Vzz_axis": "along its bonds to Co and Ni", "isotope": "59Co", "quadrupole_coupling_size_MHz": 13.0, "highest_NQR_line_MHz": 2.62}, "Co2": {"Vzz_1e21_V_per_m2": 1.27, "asymmetry": 0.61, "Vzz_axis": "at 25° to its shortest bond (to Cr)", "isotope": "59Co", "quadrupole_coupling_size_MHz": 12.9, "highest_NQR_line_MHz": 2.66}, "Co3": {"Vzz_1e21_V_per_m2": 2.36, "asymmetry": 0.53, "Vzz_axis": "towards a neighbouring Cr", "isotope": "59Co", "quadrupole_coupling_size_MHz": 24.0, "highest_NQR_line_MHz": 4.98}, "Ni": {"Vzz_1e21_V_per_m2": -1.18, "asymmetry": 0.12, "isotope": "61Ni", "quadrupole_coupling_size_MHz": 4.64, "highest_NQR_line_MHz": 2.32}}}, "structure": {"cell": {"a": 4.333, "b": 4.742, "c": 6.491, "alpha": 109.45, "beta": 89.96, "gamma": 117.03}, "sites": [["Cr", "2i", 0.141, 0.1045, 0.3428], ["Co", "2i", 0.0722, 0.3113, 0.054], ["Co", "2i", 0.2689, 0.7014, 0.4522], ["Co", "2i", 0.3283, 0.5007, 0.7554], ["Ni", "2i", 0.4629, 0.1007, 0.8535]], "relaxed_in": "r²SCAN", "starting_structure": "a calculated one from the Alexandria database"}, "ground_state": {"method": "r²SCAN", "program": "our DFT code", "energy_above_hull_meV_per_atom": 168, "magnetic_order": "ferrimagnetic"}, "notes_on_the_results": {"notes": ["By Löwdin's projections, Co1's d orbitals hold 7.76 electrons, and dxy + dx²−y² − (dxz + dyz)/2 − dz² is +0.04, with z along the axis of Vzz; Co2's d orbitals hold 7.78 electrons, and dxy + dx²−y² − (dxz + dyz)/2 − dz² is 0.00, with z along the axis of Vzz; Co3's d orbitals hold 7.77 electrons, and dxy + dx²−y² − (dxz + dyz)/2 − dz² is +0.03, with z along the axis of Vzz. These counts move charge from anions to cations, so they compare only between sites with like neighbours, and to about 0.03 electron. A positive imbalance makes Vzz more positive, but uneven p orbitals, which aren't counted, often outweigh it.", "At Cr and Ni, a coarser mesh of k-points may change the gradient by up to a quarter, or by 0.04 × 10²¹ V/m² where it is small."]}, "run_times": {"this_property": ["Our DFT code, r²SCAN single point with electric field gradients, 2 runs (10 atoms, spin-polarised): 7.1 min (1,792 k-points) and 44 min (3,740 k-points) on 16 vCPUs (Intel Xeon).", "Our DFT code, r²SCAN single point (10 atoms, 880 k-points, spin-polarised): 2.1 min on 16 vCPUs (AMD EPYC).", "Together these used 14 vCPU-hours."]}}